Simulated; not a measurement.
{"material": "amorphous SiO₂/largely crystalline HfO₂ with an oxide layer of 75% Ba and 25% Lu", "family": "dipole layers between amorphous silica and largely crystalline hafnia", "design": {"dopant": "Ba", "codopant": "Lu", "share": 25}, "added_cations_1e14_per_cm2": {"Ba": 5.44, "Lu": 1.81}, "method": "Learned potentials made this structure. NEP89 quenched the two films, and PET-MAD relaxed them, and then, with every mass set to 25 u, melted the middle of the stack at 5000 K, held it at 3200 K for 4.5 ps, cooled it to 1400 K in 9 ps and then to 100 K, and relaxed it. r²SCAN at 500 eV (PAW, Γ point, dipole correction) then relaxed it for up to 12 steps, towards 0.12 eV/Å. Atoms tagged 0 stayed where the potentials put them, and those tagged 2 moved as one body. The undoped stacks' and crystalline oxides' values were calculated beforehand in the DFT code, with the same PAW files. A threshold shift is the vacuum step of a blank, which is the same stack with a layer of HfO₂, less this stack's.", "check_against_measurements": "This method missed its check: for six elements, differences between mean shifts were 0.32 V off, where 0.25 was allowed and predicting no change gives 0.44. That supports a large change's direction, and not its size. The other quantities are unchecked. No measured shift was compared for Ba. No measured shift was compared for Lu.", "limits": "There is no silicon channel, gate metal or fixed charge, and the layer was put at the interface by hand. The potentials have no explicit long-range electrostatics. PET-MAD's energies favour large dipoles more than r²SCAN's do, so it probably exaggerates differences between layers. The slab's free faces can set its gap. The melt's height is fixed by an assumed volume for each oxide, which the added thickness mostly repeats.", "note": "This is one small glass. Its step scatters from glass to glass by 0.6 to 1.2 V, depending on the layer, so only the mean of many is a prediction. A state's shares are as the DFT code divides it among the atoms, and another division would give other shares.", "zero_of_the_shifts": "The blank only adds HfO₂ to HfO₂, which should shift nothing, yet its vacuum step lies 0.26 ± 0.05 V from that of the stack with no layer, for an unknown cause. So the zero of these shifts is unsure by about that much, and those from the blank were mostly more negative than the measured ones.", "threshold_shift_of_all_cells_V": {"mean": -1.091, "standard_error": 0.083, "cells": 128, "mean_from_the_stack_with_no_layer": -0.827}, "r2SCAN": {"vacuum_step_hafnia_less_silica_eV": -0.637, "slab_gap_eV": 4.26, "highest_filled_state_shares": {"O": 0.94, "Si": 0.03, "Hf": 0.01, "Ba": 0.01, "Lu": 0.01}, "lowest_empty_state_shares": {"O": 0.49, "Si": 0.03, "Hf": 0.28, "Ba": 0.17, "Lu": 0.03}, "threshold_shift_V": -1.003, "largest_force_left_eV_per_angstrom": 0.077, "dopants": {"Ba": {"effective_coordination_number": 5.31, "oxygen_bond_angstrom": 2.691, "share_of_its_oxygens_on_Si": 0.59, "share_of_its_oxygens_on_Hf": 0.59}, "Lu": {"effective_coordination_number": 5.16, "oxygen_bond_angstrom": 2.212, "share_of_its_oxygens_on_Si": 0.33, "share_of_its_oxygens_on_Hf": 0.89}}, "Si_O_Si_bridges": 41, "oxygens_on_one_Si": 14, "O_O_bonds": 0}, "HSE06_on_that_structure": {"vacuum_step_hafnia_less_silica_eV": -0.767, "slab_gap_eV": 5.262}, "structure_from_the_learned_potentials": {"cell_angstrom": [10.5, 10.5, 29.0], "elements": "O O Si O Si O Si O O O O Si O Si O O Si O O O O O O Si O O O O Si O O O Si Si Si O O Si O O Si O Si O O Si Si O O Si O Si Si O Si Si O O O O O O O O O O O Si O O Si Si O O Hf Hf O O O Hf Hf O O O O Hf Hf O Hf O Hf Hf O O O O O O O Hf Hf O O O O O O O O O Hf Hf O O O Hf Hf O O Hf O Hf O O O O Hf O Hf Hf O Hf Hf O O O O O Hf O Hf O O O Ba O Ba Ba O O O Lu O Lu Ba O O Ba Ba O O", "tags": "00001100111011010101000000110000100001011011001110101111010001100100101011122122111212212221211121221111211112211212122221222111222112221212122111111111111111111", "positions_angstrom": [[2.664, 7.051, 7.239], [5.564, 3.476, 7.711], [6.219, 0.589, 6.74], [2.446, 10.055, 8.65], [10.061, 2.648, 13.503], [7.102, 9.872, 9.957], [6.163, 3.412, 6.21], [1.375, 8.033, 5.206], [9.707, 6.65, 9.139], [7.0, 8.602, 12.301], [1.467, 8.075, 13.245], [8.824, 4.387, 7.028], [3.937, 7.983, 12.131], [4.675, 4.018, 11.736], [7.292, 1.156, 7.853], [10.21, 1.708, 12.084], [5.41, 6.345, 5.717], [3.923, 7.07, 9.623], [6.736, 7.254, 5.407], [0.43, 0.023, 9.95], [0.376, 8.959, 7.458], [8.032, 5.595, 7.708], [9.531, 3.603, 8.268], [0.558, 3.048, 8.29], [3.46, 4.846, 8.289], [6.916, 9.828, 6.006], [4.886, 5.629, 11.599], [6.468, 1.862, 10.309], [0.179, 8.973, 5.859], [4.008, 6.889, 5.022], [3.392, 2.081, 8.311], [5.607, 4.732, 5.393], [10.394, 1.41, 10.509], [7.649, 8.38, 6.198], [3.836, 6.4, 8.166], [9.908, 4.815, 5.888], [5.872, 1.86, 5.744], [10.245, 7.442, 10.468], [5.21, 6.528, 7.315], [1.115, 8.107, 9.905], [3.542, 4.329, 14.357], [7.77, 8.082, 7.808], [3.677, 6.67, 11.199], [7.298, 7.085, 10.062], [9.162, 8.438, 5.56], [3.307, 0.58, 7.688], [8.176, 6.843, 8.699], [8.906, 1.476, 9.862], [3.513, 3.639, 12.843], [0.934, 4.253, 5.782], [0.141, 4.104, 13.054], [4.21, 3.451, 8.574], [7.411, 0.926, 9.472], [8.416, 2.923, 13.687], [1.023, 9.404, 8.927], [7.602, 8.567, 10.838], [0.987, 2.714, 5.16], [4.387, 3.469, 10.227], [1.383, 4.032, 7.311], [1.86, 5.415, 5.149], [4.829, 0.07, 7.436], [0.757, 2.691, 9.864], [6.035, 3.462, 12.432], [2.594, 0.757, 6.233], [7.766, 3.491, 6.229], [3.014, 3.4, 15.529], [0.278, 0.039, 5.353], [2.464, 6.873, 5.619], [5.73, 1.4, 14.659], [0.528, 1.597, 7.542], [2.972, 8.696, 13.252], [1.073, 1.298, 6.012], [2.64, 5.705, 14.391], [6.115, 7.129, 16.328], [9.028, 5.032, 19.793], [2.478, 8.705, 23.557], [1.008, 8.708, 22.163], [1.027, 9.907, 16.308], [8.979, 8.716, 21.956], [2.48, 1.704, 23.556], [8.836, 8.978, 19.85], [4.964, 6.955, 20.278], [9.874, 6.996, 20.315], [1.333, 10.457, 23.977], [1.91, 6.859, 16.978], [2.479, 5.202, 23.554], [10.396, 3.455, 22.441], [5.14, 2.021, 18.208], [7.733, 5.207, 23.541], [3.777, 6.954, 23.927], [5.142, 6.956, 22.451], [3.755, 1.838, 19.635], [3.776, 10.455, 23.932], [10.179, 3.462, 20.37], [10.085, 1.511, 18.09], [4.408, 8.27, 17.992], [8.979, 1.706, 21.959], [10.237, 5.443, 18.293], [1.011, 5.204, 22.158], [5.14, 10.456, 22.453], [3.641, 5.081, 19.859], [7.259, 5.515, 18.926], [2.492, 1.019, 18.316], [1.837, 8.966, 19.211], [3.725, 8.71, 21.971], [5.092, 4.796, 14.699], [7.264, 8.357, 18.867], [2.369, 6.629, 19.878], [7.807, 0.226, 19.554], [6.255, 8.707, 22.157], [5.143, 3.455, 22.45], [6.526, 3.109, 14.533], [2.572, 3.526, 19.393], [6.257, 1.704, 22.164], [4.528, 10.41, 20.19], [10.398, 6.956, 22.439], [3.652, 8.588, 19.827], [9.03, 6.959, 23.909], [6.586, 10.454, 23.975], [7.732, 8.707, 23.542], [8.983, 5.208, 21.956], [0.904, 5.938, 13.083], [1.332, 3.456, 23.977], [9.028, 10.459, 23.919], [3.729, 1.703, 21.97], [10.297, 10.47, 20.304], [0.827, 10.427, 18.176], [9.998, 8.673, 18.223], [7.734, 1.705, 23.547], [10.394, 10.459, 22.444], [3.777, 3.451, 23.926], [6.033, 6.983, 18.332], [9.116, 1.71, 19.803], [6.257, 5.207, 22.156], [6.588, 3.459, 23.972], [1.335, 6.953, 23.972], [4.696, 5.258, 18.058], [9.027, 3.457, 23.912], [0.835, 7.122, 18.688], [3.729, 5.202, 21.97], [6.229, 3.718, 18.251], [1.011, 1.707, 22.162], [6.588, 6.958, 23.97], [5.037, 3.545, 20.307], [0.858, 3.536, 16.957], [0.311, 2.048, 14.749], [8.124, 3.86, 10.97], [6.263, 10.401, 17.466], [10.049, 6.408, 11.663], [9.223, 8.673, 10.77], [7.862, 3.193, 19.3], [3.971, 6.714, 16.083], [2.275, 5.992, 11.526], [1.084, 8.043, 15.409], [7.615, 6.931, 14.219], [6.955, 3.52, 16.447], [10.176, 6.67, 14.6], [5.428, 0.371, 12.168], [2.784, 0.956, 15.192], [3.11, 10.26, 13.004], [3.38, 8.371, 14.848]]}, "structure_after_r2SCAN": {"cell_angstrom": [10.5, 10.5, 29.0], "elements": "O O Si O Si O Si O O O O Si O Si O O Si O O O O O O Si O O O O Si O O O Si Si Si O O Si O O Si O Si O O Si Si O O Si O Si Si O Si Si O O O O O O O O O O O Si O O Si Si O O Hf Hf O O O Hf Hf O O O O Hf Hf O Hf O Hf Hf O O O O O O O Hf Hf O O O O O O O O O Hf Hf O O O Hf Hf O O Hf O Hf O O O O Hf O Hf Hf O Hf Hf O O O O O Hf O Hf O O O Ba O Ba Ba O O O Lu O Lu Ba O O Ba Ba O O", "tags": "00001100111011010101000000110000100001011011001110101111010001100100101011122122111212212221211121221111211112211212122221222111222112221212122111111111111111111", "positions_angstrom": [[2.664, 7.051, 7.239], [5.564, 3.476, 7.711], [6.219, 0.589, 6.74], [2.446, 10.055, 8.65], [10.131, 2.592, 13.418], [7.229, 9.823, 9.938], [6.163, 3.412, 6.21], [1.375, 8.033, 5.206], [9.769, 6.71, 9.016], [7.046, 8.551, 12.29], [1.423, 8.04, 12.987], [8.824, 4.387, 7.028], [3.961, 7.983, 12.048], [4.792, 4.028, 11.671], [7.292, 1.156, 7.853], [10.254, 1.597, 12.054], [5.41, 6.345, 5.717], [3.981, 7.113, 9.583], [6.736, 7.254, 5.407], [0.42, -0.038, 9.926], [0.376, 8.959, 7.458], [8.032, 5.595, 7.708], [9.531, 3.603, 8.268], [0.558, 3.048, 8.29], [3.46, 4.846, 8.289], [6.916, 9.828, 6.006], [4.958, 5.643, 11.532], [6.506, 1.795, 10.331], [0.179, 8.973, 5.859], [4.008, 6.889, 5.022], [3.392, 2.081, 8.311], [5.607, 4.732, 5.393], [10.427, 1.36, 10.477], [7.649, 8.38, 6.198], [3.836, 6.4, 8.166], [9.908, 4.815, 5.888], [5.872, 1.86, 5.744], [10.317, 7.377, 10.406], [5.21, 6.528, 7.315], [1.186, 8.064, 9.871], [3.664, 4.32, 14.254], [7.77, 8.082, 7.808], [3.733, 6.656, 11.137], [7.381, 7.052, 10.065], [9.162, 8.438, 5.56], [3.307, 0.58, 7.688], [8.213, 6.848, 8.676], [8.951, 1.469, 9.814], [3.642, 3.585, 12.758], [0.934, 4.253, 5.782], [0.196, 4.016, 12.87], [4.21, 3.451, 8.574], [7.457, 0.898, 9.468], [8.496, 2.863, 13.596], [1.043, 9.367, 8.915], [7.69, 8.526, 10.848], [0.987, 2.714, 5.16], [4.458, 3.46, 10.19], [1.383, 4.032, 7.311], [1.86, 5.415, 5.149], [4.829, 0.07, 7.436], [0.776, 2.664, 9.852], [6.19, 3.537, 12.331], [2.594, 0.757, 6.233], [7.766, 3.491, 6.229], [3.145, 3.406, 15.432], [0.278, 0.039, 5.353], [2.464, 6.873, 5.619], [5.81, 1.335, 14.521], [0.528, 1.597, 7.542], [2.893, 8.742, 13.034], [1.073, 1.298, 6.012], [2.726, 5.676, 14.216], [6.076, 7.223, 16.035], [8.99, 5.106, 19.466], [2.441, 8.786, 23.214], [0.971, 8.789, 21.82], [0.953, 10.001, 15.985], [8.942, 8.797, 21.613], [2.443, 1.784, 23.213], [8.794, 9.061, 19.515], [4.936, 7.036, 19.944], [9.84, 7.08, 19.989], [1.296, 10.537, 23.635], [1.85, 6.954, 16.693], [2.442, 5.282, 23.211], [10.359, 3.535, 22.098], [5.104, 2.078, 17.892], [7.696, 5.287, 23.198], [3.74, 7.034, 23.584], [5.105, 7.036, 22.108], [3.72, 1.9, 19.298], [3.739, 10.535, 23.589], [10.156, 3.54, 20.019], [10.034, 1.599, 17.759], [4.355, 8.339, 17.666], [8.942, 1.786, 21.616], [10.198, 5.525, 17.978], [0.974, 5.284, 21.815], [5.103, 10.536, 22.111], [3.595, 5.166, 19.54], [7.247, 5.591, 18.555], [2.432, 1.118, 17.978], [1.792, 9.056, 18.879], [3.688, 8.79, 21.628], [5.215, 4.778, 14.535], [7.23, 8.438, 18.535], [2.332, 6.72, 19.565], [7.776, 0.304, 19.202], [6.217, 8.787, 21.815], [5.106, 3.535, 22.108], [6.606, 3.052, 14.379], [2.538, 3.605, 19.097], [6.22, 1.784, 21.821], [4.477, 10.484, 19.847], [10.361, 7.036, 22.097], [3.596, 8.664, 19.495], [8.992, 7.039, 23.566], [6.549, 10.534, 23.633], [7.694, 8.787, 23.2], [8.945, 5.288, 21.613], [0.959, 5.844, 12.94], [1.295, 3.536, 23.635], [8.991, 10.539, 23.576], [3.692, 1.783, 21.627], [10.258, 10.55, 19.958], [0.768, 10.514, 17.848], [9.949, 8.743, 17.879], [7.697, 1.785, 23.204], [10.357, 10.539, 22.101], [3.74, 3.532, 23.584], [6.006, 7.059, 18.037], [9.07, 1.796, 19.468], [6.22, 5.287, 21.814], [6.55, 3.54, 23.629], [1.298, 7.033, 23.629], [4.655, 5.336, 17.749], [8.99, 3.538, 23.569], [0.781, 7.209, 18.391], [3.691, 5.282, 21.628], [6.182, 3.789, 17.995], [0.973, 1.787, 21.819], [6.551, 7.038, 23.628], [5.004, 3.63, 19.967], [0.951, 3.598, 16.811], [0.416, 2.069, 14.668], [8.32, 3.874, 10.955], [6.248, 10.476, 17.1], [10.114, 6.221, 11.479], [9.313, 8.586, 10.833], [7.787, 3.28, 19.08], [3.905, 6.84, 15.866], [2.346, 5.93, 11.396], [0.966, 8.11, 15.145], [7.544, 6.682, 14.066], [7.044, 3.512, 16.253], [10.194, 6.567, 14.379], [5.464, 0.244, 12.089], [2.813, 0.984, 14.972], [3.019, 10.294, 12.724], [3.252, 8.485, 14.643]]}, "run_times": ["melt and quench of 2 cells with the learned potential PET-MAD, 64 runs (161 atoms): 1,954 to 5,116 s each on 4 vCPUs (AMD EPYC, Intel Xeon).", "r²SCAN relaxation, 128 runs (161 atoms): 110 to 1,022 s each on 16 vCPUs (AMD EPYC, Intel Xeon).", "HSE06 single point, 4 runs (161 atoms): 421 to 685 s each on 16 vCPUs (AMD EPYC, Intel Xeon)."]}